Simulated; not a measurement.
{"formula": "NaTl2PSe4", "space_group": "I-42m", "property": "refractive index and optical absorption", "method": {"name": "r²SCAN+rVV10 by independent particles, moved to HSE06's gap, without excitons, local fields, phonons or spin–orbit coupling", "program": "dft", "known_error": "In our tests on 54 crystals with direct gaps over 1.2 eV, it missed the refractive index measured below the gap by 3% on average, while Abbe numbers were about a quarter too high, and absorption near the edge was often only half the measured."}, "notes": ["Local fields, which are strong in a molecule or a molecular ion, would lower the index most along its bonds, and can halve the birefringence. If p, d or f levels of Tl form a band edge, spin–orbit coupling mixes them, which can brighten a weak or forbidden transition, though not one that parity forbids, and can shrink the spread between polarisations.", "The onsets share the error of HSE06's gap. In our tests on 56 compounds of Tl, Pb or Bi, HSE06 without spin–orbit coupling missed the measured gap by 0.5 eV on average, and was usually too wide.", "Coordinates of k are in the reciprocal axes of the conventional cell.", "The remaining notes are on the crystal's structure and ground state.", "The gap in r²SCAN+rVV10 is typically 20 to 30% too narrow, by our tests.", "With spin–orbit coupling a gap in r²SCAN+rVV10 is usually too narrow, so it needn't be nearer the real one than the gap without."], "caution": "Some of these results are doubtful; see the notes after them.", "structure": {"cell": {"a": 7.875, "c": 7.053}, "sites": [["Na", "2a", 0, 0, 0], ["Tl", "4c", 0, 0.5, 0], ["P", "2b", 0, 0, 0.5], ["Se", "8i", 0.162, 0.162, 0.315]], "relaxed_in": "r²SCAN+rVV10", "starting_structure": "a calculated one from the Alexandria database"}, "values": {"refractive_index_at_long_wavelengths": 2.74, "electronic_permittivity": 7.52, "refractive_index_at_589_nm": 3.16, "refractive_index_at_589_nm_by_polarisation": {"across c": 3.24, "along c": 2.98}, "birefringence_at_long_wavelengths": 0.146, "birefringence_at_589_nm": 0.255, "abbe_number": null, "onset_of_direct_absorption_at_1_per_μm_eV": 1.93, "onset_above_band_gap_eV": 0.42, "onset_of_direct_absorption_at_10_per_μm_eV": 2.6, "direct_absorption_at_589_nm_per_μm": 3.1, "efficiency_of_an_ideal_solar_cell_0.5_μm_thick_by_direct_absorption_percent": 18.3}, "ground_state": {"method": "r²SCAN+rVV10", "program": "dft", "energy_above_hull_meV_per_atom": 17, "magnetic_order": "none"}, "notes_on_the_results": {"notes": ["Every transition is moved up by 0.23 eV, which makes the least direct gap 1.51 eV, as in HSE06. That is also its band gap.", "The transition across r²SCAN+rVV10's least direct gap, at the zone-boundary point k = (1, 0, 0), is forbidden or nearly so: its Kane energy 2|p|²/m is under 0.01 eV. The first transition at that point whose mean Kane energy is 1 eV or more lies 0.42 eV higher.", "Direct absorption that is under 1 per μm, but can still matter in a thick piece, begins at the least direct gap of 1.51 eV.", "Some polarisation reaches 1 per μm at 1.92 eV, and at 2.16 eV all of them do, a spread of 0.23 eV. By axis, it is first reached at 1.92 eV across c and 2.16 eV along c.", "Up to 9 eV, the mean ε₂, smoothed by 0.1 eV, has peaks of 12 at 4.6 eV and 7.3 at 6.5 eV.", "Light of 589 nm lies above the direct gap, so the index there is the real part of a complex one, which we haven't tested and which can change fast with the wavelength. The mean index rises by 0.4025 from 656 to 486 nm, for an Abbe number of 5.4, which doesn't count, since the crystal absorbs at or near those wavelengths.", "Sunlight (AM1.5G) offers 28.7 mA/cm² above the band gap of 1.51 eV, of which a film 500 nm thick on a mirror, with no reflection at its front, absorbs 16.6. With only the radiative loss of a perfect absorber with that gap, a film's efficiency would be 18.3%.", "Spin–orbit coupling, which is left out, narrows the least direct gap by 0.24 eV, and may move the onsets by as much. The absorption at 589 nm could then be much stronger.", "The remaining notes are on the crystal's structure and ground state.", "The crystal's relaxation began in space group C2 with 8 atoms in the primitive cell, and ended within 0.03 Å of the higher symmetry of space group I-42m."]}, "run_times": {"this_property": ["HSE06 single point with band energies (8 atoms, 4×4×4 k-mesh, bands at 1 k-point): 25 s on 16 vCPUs (Intel Xeon).", "r²SCAN+rVV10 single point with independent-particle optics (8 atoms, 72 k-points, 36-point k-mesh for the optics, 92 bands, k·p interpolation between the k-points): 54 s on 4 vCPUs (Intel Xeon).", "r²SCAN+rVV10 single point with independent-particle optics (8 atoms, 72 k-points, 1 k-point for the optics, 13 empty bands): 38 s on 4 vCPUs (Intel Xeon).", "Together these used 13 vCPU-minutes."]}}